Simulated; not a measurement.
{"formula": "C7H8O4", "space_group": "P2_1/c", "property": "effective masses", "method": {"name": "r²SCAN+rVV10 without spin–orbit coupling or phonons, as the bare bands' conductivity masses, averaged over each edge's carriers at 300 K", "program": "The DFT code and BoltzTraP2 26.3.1"}, "notes": ["A carrier's mass is the harmonic mean over directions.", "The distance to the next band is the least at one k-point, among the states within 0.1 eV of the edge.", "A density-of-states mass gives the effective density of states at 300 K, and can lie under the conductivity mass where a band isn't parabolic.", "Values are capped at 50 mₑ. A heavier mass is only rough, and the interpolation's noise can make it far too light.", "Coordinates of k are in the reciprocal axes of the conventional cell.", "The remaining notes are on the crystal's structure and ground state.", "In a crystal of molecules, the gap in r²SCAN+rVV10 was typically 35 to 45% narrower than by G₀W₀ in our tests."], "values": {"electron_mass_mₑ": "over 50", "electron_masses_by_direction_mₑ": {"along b": 48, "along c": "over 50", "normal to the bc plane": "over 50"}, "electron_density_of_states_mass_mₑ": 23, "effective_density_of_conduction_states_at_300_K_per_cm3": 2.8e+21, "conduction_bottom_at": "zone-boundary point k = (0.5, 0, 0)", "distance_to_the_next_conduction_band_eV": 0.0, "hole_mass_mₑ": 6.9, "hole_masses_by_direction_mₑ": {"along b": 2.5, "at 4° from a": 46, "at 4° from the normal to the ab plane": "over 50"}, "hole_density_of_states_mass_mₑ": 13, "effective_density_of_valence_states_at_300_K_per_cm3": 1.1e+21, "valence_top_at": "zone-boundary point k = (0, 0.5, 0)", "distance_to_the_next_valence_band_eV": 0.0}, "structure": {"cell": {"a": 9.347, "b": 6.335, "c": 11.26, "beta": 95.21}, "sites": [["C", "4e", 0.0351, 0.0342, 0.3487], ["C", "4e", 0.1933, 0.0587, 0.3466], ["C", "4e", 0.2199, 0.2299, 0.9028], ["C", "4e", 0.2531, 0.032, 0.2231], ["C", "4e", 0.2758, 0.6106, 0.9288], ["C", "4e", 0.3584, 0.6538, 0.7374], ["C", "4e", 0.4136, 0.6455, 0.869], ["H", "4e", 0.1662, 0.0097, 0.1533], ["H", "4e", 0.2119, 0.7552, 0.9245], ["H", "4e", 0.2904, 0.5598, 0.0216], ["H", "4e", 0.3089, 0.1777, 0.2035], ["H", "4e", 0.3009, 0.6973, 0.2194], ["H", "4e", 0.4427, 0.6416, 0.6767], ["H", "4e", 0.4689, 0.712, 0.4024], ["H", "4e", 0.4857, 0.5105, 0.8857], ["O", "4e", 0.0179, 0.6919, 0.0841], ["O", "4e", 0.0475, 0.0971, 0.6925], ["O", "4e", 0.0982, 0.1599, 0.95], ["O", "4e", 0.3261, 0.1239, 0.9167]], "relaxed_in": "r²SCAN+rVV10", "starting_structure": "a measured one from the Crystallography Open Database"}, "ground_state": {"method": "r²SCAN+rVV10", "program": "dft", "energy_above_hull_meV_per_atom": 335, "magnetic_order": "none"}, "notes_on_the_results": {"notes": ["Electrons, whose edge lies at the zone-boundary point k = (0.5, 0, 0): 47.8 mₑ along b, 75 along c and 120 normal to the bc plane, with a harmonic mean of 71. Their density-of-states mass, with all bands and valleys, is 23.3 mₑ. At the edge's own wavevector, the next band lies 0.03 eV higher. Among the states within 0.1 eV of the edge, that vertical distance falls to zero.", "Holes, whose edge lies at the zone-boundary point k = (0, 0.5, 0): 2.51 mₑ along b, 45.8 at 4° from a and 84 at 4° from the normal to the ab plane, with a harmonic mean of 6.95. Their density-of-states mass, with all bands and valleys, is 12.6 mₑ. Two bands meet at the edge, to within 5 meV.", "The remaining notes are on the crystal's structure and ground state.", "Its volume ends 6% smaller than in the measured structure from which it began. The calculation leaves out thermal and zero-point expansion."], "on_the_method": {"known_error": "We have no test on crystals of molecules or on bands as narrow as its electrons' and holes', whose masses depend strongly on the functional, and whose real carriers often hop as small polarons."}}, "run_times": {"this_property": ["r²SCAN+rVV10 single point with band energies, 6 runs (76 atoms, 18 k-points): from 7 s (bands at 2 k-points) to 67 s (bands at 320 k-points) on 16 vCPUs, summing to 3.6 min.", "BoltzTraP2, band interpolation and Boltzmann transport (76 atoms, 14 bands, 234 irreducible k-points): 4 s on 4 vCPUs (AMD EPYC).", "Together these used 58 vCPU-minutes."]}}